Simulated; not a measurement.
{"formula": "CuInSe2", "space_group": "P-4m2", "property": "surface energy and work function", "of": {"face": "(0 0 1)", "termination": "half a plane of Cu, with Se at 1.26 Å beneath it as cut"}, "method": {"name": "r²SCAN+rVV10 on a slab", "program": "dft", "known_error": "In our r²SCAN tests, work functions were 0.2 eV too low on average and up to 0.7 (37 faces of 16 crystals), and five elements' mean surface energies within 21% of measurement; compounds' are untested."}, "notes": ["The surface stress is rough: in our test on one face of a metal, it went from 0.8 to 1.9 N/m with the mesh and the thickness.", "The cut leaves half of one plane on each side, and a face that ends in a whole plane can have very different values.", "The cut breaks 11.9 Cu–Se (2.41 Å) bonds per nm², for the two new faces together.", "The slab is bare and stoichiometric. A learned potential (PET-OMat) chose its cut and starting positions, from which r²SCAN+rVV10 relaxed it. A reconstruction may have been missed, and no other thickness was tried.", "The remaining notes are on the crystal's structure and ground state.", "r²SCAN+rVV10 puts Cu's and Ag's filled d levels too high, so such a compound's gap is typically 0.6 to 1.1 eV too narrow, and can close."], "caution": "Some of these results are doubtful; see the notes after them.", "values": {"surface_energy_J_per_m2": 0.4, "work_function_eV": null, "tensile_surface_stress_averaged_over_directions_N_per_m": 0.2, "outer_atoms_move_out_from_slab_middle_A": {"Cu": -1.18}}, "structure": {"cell": {"a": 4.104, "c": 5.751}, "sites": [["Cu", "1a", 0, 0, 0], ["In", "1c", 0.5, 0.5, 0.5], ["Se", "2g", 0, 0.5, 0.2197]], "relaxed_in": "r²SCAN+rVV10", "starting_structure": "a calculated one from the Alexandria database", "slab": {"atoms": 24, "thickness_A": 17.3, "surface_cell": {"a": 5.8, "b": 5.8, "gamma": 90.0}}}, "ground_state": {"method": "r²SCAN+rVV10", "program": "dft", "energy_above_hull_meV_per_atom": 0, "magnetic_order": "none"}, "notes_on_the_results": {"notes": ["The crystal has next to no gap, but the slab has one of 0.51 eV, and its Fermi level is taken at the middle of that. So its levels are unreliable, and aren't given as values.", "Relaxing moves Cu atoms by up to 1.2 Å, so the values are of a face that has rearranged, and may no longer end as it was cut.", "The atoms of so soft a crystal can stay where the learned potential left them, with forces under the limit, so the outer atoms' moves are unsure."]}, "run_times": {"this_property": ["The learned potential PET-OMat, first guess at the structure, which DFT may not use (4 atoms): 8 s on 4 vCPUs (AMD EPYC).", "The learned potential PET-OMat, screening and relaxations of candidate slabs, 3 runs (at most 112 atoms): from 26 s (1 face) to 2.4 min (12 faces) on 16 vCPUs, summing to 3.7 min.", "r²SCAN+rVV10 relaxation in a fixed cell, 5 runs (cell with vacuum): from 30 s (24 atoms, 49 k-points, 4 steps) to 2.0 min (40 atoms, 30 k-points, 5 steps) on 16 vCPUs (AMD EPYC), summing to 5.9 min.", "r²SCAN+rVV10 single point, 8 runs: from 14 s (8 atoms, 1,200 k-points) to 98 s (40 atoms, 56 k-points, cell with vacuum) on 16 vCPUs (AMD EPYC), summing to 5.7 min.", "r²SCAN+rVV10 single point (4 atoms, 2,240 k-points): 33 s on 4 vCPUs (AMD EPYC).", "r²SCAN+rVV10 single point with band energies, 3 runs (cell with vacuum): from 37 s (24 atoms, 100 k-points, bands at 17 k-points) to 99 s (32 atoms, 70 k-points, bands at 21 k-points) on 16 vCPUs (AMD EPYC), summing to 3.7 min.", "Together these used 5.1 vCPU-hours.", "These runs were for 5 cuts of its faces together."]}}